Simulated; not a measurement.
{"formula": "CrCl3", "space_group": "C2/m", "property": "the paramagnet's gap, local moments and mass enhancement, from its d electrons' repulsion", "method": {"name": "DFT+DMFT, starting from the crystal as relaxed in r²SCAN+U+rVV10 (U = 1 eV on Cr)", "program": "w2dynamics 1.1.5; Quantum ESPRESSO 7.5; TRIQS 4.0.2", "settings": {"double_counting": "following", "bands": "pbesol", "kelvin": 600, "anion_u": true}, "run_in": "PBEsol+DMFT at 600 K", "by_quantity": ["band gap: PBEsol+DMFT at 600 K, paramagnetic"], "in_general": "Dynamical mean-field theory solves open d shells' density–density repulsion by quantum Monte Carlo, without magnetic order, spin–orbit coupling or correlations between atoms. It starts from DFT, with a fixed U lowering anions' p levels. U is from linear response (±0.5 eV), and J 70% of the atom's. Gaps are mostly within 1 eV of measurement (Fe₂O₃'s is nearly doubled), γ within about threefold. Some Mott insulators stay metallic. This calculation starts from PBEsol's bands. In our tests its gaps on r²SCAN's and PBEsol's bands differed by up to about 0.8 eV, either way. On r²SCAN's its γ was lower in 9 of 10 metals, typically by 15%, and so further below measurement in 8. On r²SCAN's bands over a third of the high-spin oxides of Mn, Fe and Co didn't settle, and so got no values. On PBEsol's, the fluoride MnF₂'s gap is 2 to 4 eV too narrow. Quantum ESPRESSO gives the bands and U. TRIQS gives the orbitals and lattice sums, and w2dynamics the Monte Carlo, which TRIQS repeats. Our own scripts run the loop, fit the self-energy, and derive gaps, masses and γ.", "caveats": ["A broad band may give none, though it holds many states. The gap is found from a self-energy that is continued from imaginary frequencies, so gaps that differ by under about 0.4 eV may differ only by noise.", "Hund's coupling, the double counting and the use of a U on anions were chosen here to suit measured gaps, masses and heat capacities, perhaps including this crystal's.", "An early structure has it in P3₂12. This is the accepted one at room temperature, in C2/m."]}, "structure": {"cell": {"a": 5.976, "b": 10.345, "c": 6.086, "beta": 108.55}, "sites": [["Cr", "4g", 0, 0.1666, 0], ["Cl", "4i", 0.2211, 0, 0.2331], ["Cl", "8j", 0.251, 0.3236, 0.2307]], "relaxed_in": "r²SCAN+U+rVV10 (U = 1 eV on Cr)", "starting_structure": "a calculated one from the Materials Project"}, "values": {"paramagnet's_state_by_DMFT_(insulator_semimetal_bad_metal_damped_metal_or_Fermi_liquid)": "insulator", "paramagnet's_gap_by_DMFT_in_eV": 2.0, "magnetic_ions'_share_of_the_states_at_the_poorer_edge_of_the_gap_by_DMFT_taken_as_0_if_there_is_no_gap_or_a_wide_band_sets_it_in_%": 67, "mass_enhancement_by_DMFT": null, "electronic_heat_capacity_coefficient_γ_by_DMFT_per_formula_unit_in_mJ/(mol_K²)": null, "paramagnet's_largest_lasting_local_moment_along_one_axis_by_DMFT_in_μB": 3.0, "largest_instantaneous_local_moment_along_one_axis_by_DMFT_in_μB": 3.21}, "notes_on_the_results": {"notes": ["DFT+DMFT of the paramagnet at 600 K, by w2dynamics and TRIQS on Quantum ESPRESSO's PBEsol bands without spin. The p levels are lowered by a fixed U, from linear response in other compounds: 4 eV on Cl. The d shells have U from linear response and J at 70% of the free atom's: 5.0 and 0.70 eV for Cr. A first loop didn't settle, and this is a second with other random numbers.", "The paramagnet is an insulator, with a gap of 2.0 eV, where the bands have none. In their nearest 0.5 eV, the main bodies of states are 71% Cr d on the filled side and 67% Cr d on the empty one.", "Cr's d shell holds 4.17 electrons with its share of the bonds (4.50 in the bands), and that number fluctuates by ±0.78. Electrons in each orbital, lowest level first (x lies along a, and z at right angles to a and b): t₂g 1.05; t₂g 1.05; t₂g (dz²) 1.05; eg 0.51; eg 0.51.", "Cr's moment is 3.21 μB at any instant, as a root mean square along one axis, and 3.05 μB of that lasts rather than being screened. Its d states peak at about −1.4 and +1.8 eV from the middle of the gap. Peaks that lie over 1 eV away are rough, and may merge. A broad band may give none, though it holds many states. The gap is found from a self-energy that is continued from imaginary frequencies, so gaps that differ by under about 0.4 eV may differ only by noise."]}, "run_times": {"this_calculation": ["Quantum ESPRESSO, DFPT@PBEsol linear-response Hubbard U with its ground state (8 atoms, 1 perturbed atom, coarse k- and q-meshes): 3.7 min on 16 vCPUs (AMD EPYC)."]}}